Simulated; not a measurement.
{"formula": "Mn5As4", "space_group": "Cmc2_1", "property": "relaxed structure and formation energy", "method": {"name": "r²SCAN", "program": "dft", "known_error": "On magnetic metals in our tests, it missed measured formation enthalpies by 0.08 eV per atom and volumes by 2% on average. Its competing phases and elements may have used one too. Put on one zero, their energies agreed within 0.13 meV per atom in nine of ten, but about one magnetic run in fifty ended in another state."}, "notes": ["The hull is built from a list of measured and predicted phases of these elements, in the same method. Most of those were relaxed by a learned potential and then loosely by DFT, which in a few left the potential's cell as it was.", "In our tests the cohesive energies of 22 transition metals missed by 0.4 eV per atom on average, and a compound carries its elements' errors in proportion.", "The states at the Fermi level are averaged over about 0.1 eV.", "A label such as Mn1 counts that element's sites, in the structure's order.", "The formation energy is relative to antiferromagnetic δ-Mn (lower in r²SCAN than its usual form) and black As (not its usual form).", "r²SCAN can give a metal moments that are too large, or that the real one lacks, and can choose the wrong order.", "r²SCAN's large moments on Mn made several metals' volumes over 5% too large in our tests."], "caution": "Some of these results are doubtful; see the notes after them.", "values": {"formation_energy_eV_per_atom": -0.416, "energy_above_hull_meV_per_atom": 22, "cohesive_energy_eV_per_atom": 3.48, "band_gap_eV": 0.0, "states_at_fermi_level_per_eV_per_atom": 0.35, "unenhanced_sommerfeld_coefficient_mJ_per_K2_per_mol_of_atoms": 0.82, "density_g_per_cm3": 6.13, "volume_Å3_per_atom": 17.28, "magnetic_order": "ferrimagnetic", "kind_of_order_is_decided_in_this_method": true, "net_moment_μB_per_formula_unit": 3.68, "dimensions_of_bonding": 3, "is_polar": true, "nearest_neighbours_Å": {"Mn–As": 2.49}, "neighbours": {"Mn1": "5 As (1 at 2.51, 2 at 2.56 and 2 at 2.60 Å) and 3 Mn (1 at 2.81 and 2 at 2.94 Å)", "Mn2": "6 As at 2.56 to 2.75 Å and 1 Mn at 2.81 Å [MnAs₆ octahedron, angles 83 to 98°]", "Mn3": "5 As (1 at 2.53, 2 at 2.59 and 2 at 2.67 Å) and 3 Mn (1 at 2.84 and 2 at 2.98 Å)", "Mn4": "6 As at 2.59 to 2.82 Å and 2 Mn at 2.84 and 2.97 Å [MnAs₆ octahedron, angles 85 to 95°]", "Mn5": "5 As at 2.49 to 2.60 Å and 5 Mn (2 at 2.94, 1 at 2.97 and 2 at 2.98 Å) [distorted MnAs₅ trigonal bipyramid]", "As1": "6 Mn at 2.49 to 2.65 Å", "As2 and As4": "7 Mn at 2.53 to 2.82 Å", "As3": "7 Mn (1 at 2.52, 3 at 2.56 and 3 at 2.59 Å)"}, "lowest_mixture_of_other_formulas": [{"formula": "Mn3As2", "space_group": "Ibam", "share_of_atoms": 0.556, "formation_energy_eV_per_atom": -0.43, "structure_is_from": "our own calculations"}, {"formula": "MnAs", "space_group": "P6_3/mmc", "share_of_atoms": 0.444, "formation_energy_eV_per_atom": -0.446, "structure_is_from": "the Materials Project"}], "energy_above_that_mixture_meV_per_atom": 22}, "structure": {"cell": {"a": 3.727, "b": 13.635, "c": 12.241}, "sites": [["Mn", "4a", 0, 0.0279, 0], ["Mn", "4a", 0, 0.1676, 0.4268], ["Mn", "4a", 0, 0.2299, 0.1235], ["Mn", "4a", 0, 0.3735, 0.2922], ["Mn", "4a", 0, 0.4327, 0.6808], ["As", "4a", 0, 0.0105, 0.2993], ["As", "4a", 0, 0.2652, 0.7797], ["As", "4a", 0, 0.3433, 0.5009], ["As", "4a", 0, 0.4078, 0.0646]], "relaxed_in": "r²SCAN", "before_relaxation": {"source": "a calculated one from the Materials Project", "space_group": "Cmc2_1", "cell": {"a": 3.485, "b": 13.131, "c": 11.873}, "sites": [["Mn", "4a", 0, 0.0232, 0], ["Mn", "4a", 0, 0.1687, 0.425], ["Mn", "4a", 0, 0.2222, 0.1138], ["Mn", "4a", 0, 0.3712, 0.2779], ["Mn", "4a", 0, 0.4404, 0.6678], ["As", "4a", 0, 0.0102, 0.2982], ["As", "4a", 0, 0.2705, 0.7693], ["As", "4a", 0, 0.3449, 0.4874], ["As", "4a", 0, 0.3998, 0.0625]]}}, "notes_on_the_results": {"notes": ["DFT reaches this structure both by itself and after a learned potential has taken the relaxation's first steps. No distortion of lower symmetry was looked for, except any that an order of spins or orbitals brings, so the crystal may be unstable against one.", "Through its 5 to 6 As, each Mn shares faces with 1 to 3 Mn, edges with 4 to 8 Mn, and corners with 11 to 17 Mn (Mn–As–Mn 97 to 159°).", "Learned potentials relaxed some other structures of this formula and put them higher, and DFT didn't calculate them, so one may still be lower."]}, "run_times": {"relaxation_and_ground_state": ["r²SCAN single point, 2 runs (18 atoms, 48 k-points, spin-polarised): 65 to 68 s each on 4 vCPUs (AMD EPYC).", "r²SCAN single point, 90 runs (spin-polarised): from 19 s (18 atoms, 180 k-points, light settings) to 99 s (18 atoms, 324 k-points) on 16 vCPUs (AMD EPYC), summing to 58 min.", "r²SCAN relaxation, 6 runs (18 atoms, spin-polarised): from 54 s (80 k-points, 6 steps) to 2.2 min (180 k-points, 7 steps) on 16 vCPUs (AMD EPYC), summing to 9.4 min.", "r²SCAN single point with band energies (18 atoms, 324 k-points, bands at 150 k-points, spin-polarised): 1.9 min on 16 vCPUs (AMD EPYC).", "Together these used 19 vCPU-hours."]}}